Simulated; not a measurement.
{"formula": "CaIrSn2", "space_group": "Cmcm", "property": "shifts of the vibrations at Γ with pressure", "method": {"name": "harmonic modes at Γ, from force constants by perturbation theory in r²SCAN, in cells with 2% less and more volume, with the shape and atoms relaxed", "program": "The DFT code, with our own scripts for the modes and their slopes", "known_error": "In our only test on a metal, Sb, the slope was nearly twice the measured one, while in 14 insulators without moments, half of 62 measured slopes, all under 10 cm⁻¹ per GPa, were met within 0.4."}, "notes": ["A Grüneisen parameter is −d ln ν/d ln V, and a slope is that times the frequency over the bulk modulus, both at zero pressure and 0 K.", "In our tests, two codes' Grüneisen parameters differed by up to 0.15 for lines above 170 cm⁻¹, and mostly by up to 0.4 for those from 90 to 150, and none under 90 was compared. For a line near 90 cm⁻¹ that pressure softens fast, they were −5.9 and −4.4.", "In our tests on 20 non-magnetic metals in r²SCAN, 1.5 times the k-points along each axis changed the highest line's Grüneisen parameter by 3% or less in 18, and by 10 and 14% in the other two.", "The k-points can move a metal's low modes far: in our tests a denser mesh raised one by half in one metal, and made a large imaginary one real in another.", "The values leave out spin–orbit coupling."], "caution": "Some of these results are doubtful; see the notes after them.", "structure": {"cell": {"a": 4.328, "b": 10.851, "c": 7.579}, "sites": [["Ca", "4c", 0, 0.0676, 0.25], ["Ir", "4c", 0, 0.7884, 0.25], ["Sn", "8f", 0, 0.3549, 0.0469]], "relaxed_in": "r²SCAN", "starting_structure": "a calculated one from the Materials Project"}, "values": {"highest_mode_slope_cm-1_per_GPa": 5.0, "highest_mode_gruneisen_parameter": 2.02, "least_gruneisen_parameter_of_modes_from_50_cm-1": 0.8, "modes": [{"frequency_cm-1": 73, "symmetry": "B1u", "allowed_in": "infrared", "gruneisen_parameter": 2.2, "slope_cm-1_per_GPa": 2.0, "kinetic_energy_and_motion": "Sn 88%"}, {"frequency_cm-1": 80, "symmetry": "B1g", "allowed_in": "Raman", "gruneisen_parameter": 1.3, "slope_cm-1_per_GPa": 1.2, "kinetic_energy_and_motion": "Ir 70%, Sn 29%"}, {"frequency_cm-1": 94, "symmetry": "Ag", "allowed_in": "Raman", "gruneisen_parameter": 1.3, "slope_cm-1_per_GPa": 1.5, "kinetic_energy_and_motion": "Ir 92%"}, {"frequency_cm-1": 101, "symmetry": "B3g", "allowed_in": "Raman", "gruneisen_parameter": 2.2, "slope_cm-1_per_GPa": 2.7, "kinetic_energy_and_motion": "Sn 87%"}, {"frequency_cm-1": 110, "symmetry": "B3g", "allowed_in": "Raman", "gruneisen_parameter": 1.3, "slope_cm-1_per_GPa": 1.8, "kinetic_energy_and_motion": "Ir 64%, Sn 33%"}, {"frequency_cm-1": 121, "symmetry": "B2u", "allowed_in": "infrared", "gruneisen_parameter": 1.9, "slope_cm-1_per_GPa": 2.8, "kinetic_energy_and_motion": "Ir 56%, Sn 44%"}, {"frequency_cm-1": 121, "symmetry": "Au", "allowed_in": "neither Raman nor infrared", "gruneisen_parameter": 1.5, "slope_cm-1_per_GPa": 2.2, "kinetic_energy_and_motion": "Sn 100%"}, {"frequency_cm-1": 129, "symmetry": "Ag", "allowed_in": "Raman", "gruneisen_parameter": 1.6, "slope_cm-1_per_GPa": 2.5, "kinetic_energy_and_motion": "Sn 82%, Ca 17%"}, {"frequency_cm-1": 133, "symmetry": "B1u", "allowed_in": "infrared", "gruneisen_parameter": 1.8, "slope_cm-1_per_GPa": 2.9, "kinetic_energy_and_motion": "Ca 45%, Ir 35%, Sn 19%"}, {"frequency_cm-1": 139, "symmetry": "B3u", "allowed_in": "infrared", "gruneisen_parameter": 2.1, "slope_cm-1_per_GPa": 3.5, "kinetic_energy_and_motion": "Ir 49%, Ca 37%"}, {"frequency_cm-1": 141, "symmetry": "B2g", "allowed_in": "Raman", "gruneisen_parameter": 0.8, "slope_cm-1_per_GPa": 1.4, "kinetic_energy_and_motion": "Sn 100%"}, {"frequency_cm-1": 146, "symmetry": "B1g", "allowed_in": "Raman", "gruneisen_parameter": 1.9, "slope_cm-1_per_GPa": 3.3, "kinetic_energy_and_motion": "Ca 48%, Sn 33%, Ir 19%"}, {"frequency_cm-1": 156, "symmetry": "B3g", "allowed_in": "Raman", "gruneisen_parameter": 1.7, "slope_cm-1_per_GPa": 3.3, "kinetic_energy_and_motion": "Sn 67%, Ir 31%"}, {"frequency_cm-1": 163, "symmetry": "Ag", "allowed_in": "Raman", "gruneisen_parameter": 1.9, "slope_cm-1_per_GPa": 3.7, "kinetic_energy_and_motion": "Sn 84%"}, {"frequency_cm-1": 165, "symmetry": "B2u", "allowed_in": "infrared", "gruneisen_parameter": 1.6, "slope_cm-1_per_GPa": 3.3, "kinetic_energy_and_motion": "Sn 86%"}, {"frequency_cm-1": 176, "symmetry": "B1u", "allowed_in": "infrared", "gruneisen_parameter": 1.79, "slope_cm-1_per_GPa": 3.8, "kinetic_energy_and_motion": "Sn 42%, Ca 39%, Ir 19%"}, {"frequency_cm-1": 183, "symmetry": "B3g", "allowed_in": "Raman", "gruneisen_parameter": 1.93, "slope_cm-1_per_GPa": 4.3, "kinetic_energy_and_motion": "Ca 83%"}, {"frequency_cm-1": 183, "symmetry": "B3u", "allowed_in": "infrared", "gruneisen_parameter": 2.13, "slope_cm-1_per_GPa": 4.7, "kinetic_energy_and_motion": "Ca 55%, Sn 35%"}, {"frequency_cm-1": 186, "symmetry": "B1g", "allowed_in": "Raman", "gruneisen_parameter": 1.97, "slope_cm-1_per_GPa": 4.5, "kinetic_energy_and_motion": "Ca 51%, Sn 38%"}, {"frequency_cm-1": 189, "symmetry": "B2u", "allowed_in": "infrared", "gruneisen_parameter": 2.0, "slope_cm-1_per_GPa": 4.6, "kinetic_energy_and_motion": "Ca 78%, Sn 19%"}, {"frequency_cm-1": 205, "symmetry": "Ag", "allowed_in": "Raman", "gruneisen_parameter": 2.02, "slope_cm-1_per_GPa": 5.0, "kinetic_energy_and_motion": "Ca 65%, Sn 30%"}], "bulk_modulus_GPa": 82, "percent_change_of_axes_for_1_percent_of_volume": {"a": 0.17, "b": 0.43, "c": 0.41}}, "ground_state": {"method": "r²SCAN", "program": "dft", "energy_above_hull_meV_per_atom": 0, "magnetic_order": "none"}, "notes_on_the_results": {"notes": ["If it's really a metal, free electrons largely hide the infrared lines.", "A separate calculation of its harmonic spectrum, by frozen waves, found no imaginary mode at its own wavevectors."]}, "run_times": {"this_property": ["r²SCAN relaxation in a fixed cell, 8 runs (8 atoms, 540 k-points): from 9 s (2 steps) to 26 s (5 steps) on 16 vCPUs (AMD EPYC), summing to 2.1 min.", "r²SCAN DFPT Γ-point phonons with their ground state, 3 runs (8 atoms, 540 k-points): 4.6 to 8.7 min each on 16 vCPUs (AMD EPYC), summing to 22 min.", "Together these used 6.4 vCPU-hours."]}}